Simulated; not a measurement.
{"formula": "Ti5Al11", "space_group": "P4mm", "property": "orbital make-up of the electronic states", "method": {"name": "r²SCAN, with Löwdin's projections of the states", "program": "our DFT code", "known_error": "In our tests on 61 crystals, our DFT code and VASP agreed within 0.05 eV on a centre and 1 point on a share nine times in ten, but another choice of orbitals often changes a share by 10 to 60% of itself, and typically moves a centre by 0.1 eV, or by 0.3 for an early metal's d and 0.7 for a metal's p."}, "notes": ["Our DFT code projects the states on free atoms' orbitals, made orthogonal by Löwdin's method, and our own script averages over energy, so counts and shares are approximate.", "A shell's centre is the mean energy of the middle 80% of its filled states, over all its element's atoms, and its marks are the means around their 10% and 90% points. Its count includes its share of the bonds, so a formally empty shell has one too.", "Energies are from the Fermi level, and states are counted down to −17 eV. A shell may have gaps between its marks, so its centre is a mean and needn't be a level. Weight in a distant band can pull a mark far out, and the centre too.", "Densities of states are of both spins, and are converged to about 5%, except beside narrow peaks and in dips. Those at the Fermi level are averaged over about 0.1 eV, so beside a steep edge they take in its tail.", "The rest of the states lies in shells that aren't named, such as most elements' outer s, or in no orbital, as between the atoms. Most metals' empty p shells aren't projected on, so their neighbours' counts and shares take in part of that weight."], "values": {"filled_shells": {"Ti 3d": {"electrons_per_atom": 3.1, "centre_eV": -1.68, "lower_mark_eV": -4.4, "upper_mark_eV": -0.3}, "Al 3p": {"electrons_per_atom": 2.2, "centre_eV": -3.77, "lower_mark_eV": -7.9, "upper_mark_eV": -1.1}}, "states_at_the_fermi_level_per_eV_per_atom": 0.39, "mean_states_per_eV_per_atom_in_ranges_from_the_fermi_level": {"−1.5 to 0 eV": 0.52, "−0.3 to 0 eV": 0.42, "0 to 0.3 eV": 0.43, "0 to 1.5 eV": 0.59}, "shares_at_the_fermi_level_percent": {"Ti 3d": 71, "Al 3p": 19, "the rest": 10}, "states_at_the_fermi_level_per_eV_per_atom_of_its_element": {"Ti 3d": 0.88, "Al 3p": 0.11}}, "structure": {"cell": {"a": 3.906, "c": 16.433}, "sites": [["Ti", "1a", 0, 0, 0], ["Ti", "1a", 0, 0, 0.2397], ["Ti", "1a", 0, 0, 0.4833], ["Ti", "1b", 0.5, 0.5, 0.4965], ["Ti", "1b", 0.5, 0.5, 0.7376], ["Al", "1a", 0, 0, 0.7412], ["Al", "1b", 0.5, 0.5, 0.2422], ["Al", "1b", 0.5, 0.5, 0.9923], ["Al", "2c", 0.5, 0, 0.1181], ["Al", "2c", 0.5, 0, 0.3662], ["Al", "2c", 0.5, 0, 0.6148], ["Al", "2c", 0.5, 0, 0.8677]], "relaxed_in": "r²SCAN", "starting_structure": "a calculated one from the Materials Project"}, "ground_state": {"method": "r²SCAN", "program": "our DFT code", "energy_above_hull_meV_per_atom": 17, "magnetic_order": "none"}, "notes_on_the_results": {"notes": ["Within 1.5 eV of the Fermi level the density of states, per eV and atom and averaged over about 0.1 eV, is highest (1.08) at the upper end of that range. Within 1.5 eV of the Fermi level it is lowest (0.38) at −0.05 eV."]}, "run_times": {"this_property": ["Our DFT code, r²SCAN single point with density of states (16 atoms, 243 k-points, 1,156-point k-mesh for the density of states): 29 s on 16 vCPUs (AMD EPYC)."]}}